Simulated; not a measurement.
{"formula": "Zr6O", "space_group": "P-31m", "property": "phonon-limited electrical resistivity", "method": {"name": "Harmonic phonons and their coupling to the electrons by linear response in r²SCAN, without spin–orbit coupling, and then the Boltzmann equation, whose result our own script scales to the converged plasma energy", "program": "dft", "known_error": "In our tests it gave 0.35 to 1.6 times the measured resistivities of 37 compounds, and typically 0.85 times."}, "notes": ["The mesh of phonons stands for a supercell 11 Å wide. The electrons' smearing of 0.4 eV, with which the phonons were calculated, can hide a weak charge-density wave. For the sums over the Fermi surface, the phonons and their coupling were interpolated onto a much denser mesh.", "The resistivity that is given without an axis is the inverse of the conductivity's mean over directions, the mean free path is a mean too, and the plasma energy a root mean square.", "In our tests on 20 superconductors, λ in r²SCAN was typically 1.5 times the value inferred from experiment."], "caution": "Some of these results are doubtful; see the notes after them.", "structure": {"cell": {"a": 5.649, "c": 5.183}, "sites": [["Zr", "6k", 0.3303, 0, 0.2535], ["O", "1a", 0, 0, 0]], "relaxed_in": "r²SCAN", "starting_structure": "a calculated one, made by putting other elements into a structure from the Materials Project or the Crystallography Open Database and relaxing it with the learned potential PET-OMat"}, "values": {"resistivity_300K_microohm_cm": 54, "resistivity_by_axis_300K_microohm_cm": {"a": 78, "c": 33}, "resistivity_rise_300K_percent_per_K": 0.36, "resistivity_77K_microohm_cm": 8.8, "resistivity_of_8nm_wire_along_best_of_three_axes_300K_microohm_cm": 41, "current_weighted_mean_free_path_300K_nm": 4.3, "drude_lifetime_300K_fs": 11, "electronic_thermal_conductivity_by_wiedemann_franz_300K_W_per_m_K": 14, "plasma_energy_eV": 2.9, "plasma_energy_by_axis_eV": {"a": 2.4, "c": 3.7}, "root_mean_square_fermi_speed_1e6_m_per_s": 0.34, "states_of_both_spins_at_fermi_level_per_eV_per_atom": 0.57, "electron_phonon_coupling_lambda": 0.4, "transport_electron_phonon_coupling": 0.4, "phonon_energy_below_which_half_of_the_transport_coupling_lies_meV": 16, "phonon_energy_below_which_half_of_the_resistivity_at_77K_lies_meV": 14}, "ground_state": {"method": "r²SCAN", "program": "dft", "energy_above_hull_meV_per_atom": 15, "magnetic_order": "none"}, "notes_on_the_results": {"notes": ["In μΩ cm, the resistivity is 1207 times the transport coupling, λ_tr, over the square of the plasma energy in eV, times 0.96 for how fully 300 K excites the phonons, and times 0.94 for the rest: the current favours the states that scatter least, and the bands change within kT of the Fermi level. The rise with temperature and the value at 77 K are by Ziman's formula, which at 77 K lay 10 to 80% above the full Boltzmann equation in our tests.", "The wire is a square one along c, the best of three directions at right angles, whose walls scatter every electron diffusely. Wires in other directions may differ: in our two tests on cubic metals, they gave up to 7% more in NiAl, and about twice as much in ReO₃.", "The mean free path isn't scaled to the converged plasma energy, and its convergence with the mesh for the Fermi surface wasn't checked. With an eighth of the points on the mesh for the Fermi surface, the resistivity comes out within 1%, and the wire's differs by under 1%. The full mesh's density of states is within 3% of the converged one. The phonons' own mesh wasn't refined. At q = (0, 0, 0.5) and q = (0.5, 0, 0.5) in the reciprocal axes of the cell that is given, where a distortion would double the primitive cell, the phonons are merely interpolated, so an instability there could be missed.", "The remaining notes are on the crystal's structure and ground state.", "The crystal lies 15 meV per atom above another structure of this formula, one built by analogy with a form of Ti₆O, in space group P-31c."]}, "run_times": {"this_property": ["r²SCAN single point, 2 runs (7 atoms): 3 s (80 k-points) and 14 s (768 k-points) on 4 vCPUs (Intel Xeon).", "r²SCAN relaxation (7 atoms, 7×7×7 k-mesh, 4 steps): 10 s on 4 vCPUs (Intel Xeon).", "r²SCAN DFPT electron–phonon coupling with its ground state, Boltzmann resistivity and Eliashberg equations (7 atoms, 324 k-points, 12-point q-mesh, 6,144-point fine k- and q-mesh): 12 min on 60 vCPUs (Intel Xeon).", "Together these used 13 vCPU-hours."]}}